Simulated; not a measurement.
{"formula": "Na3NpS4", "space_group": "P2/c", "property": "Bader charges", "method": {"name": "r²SCAN, with Bader's analysis of the density", "program": "our DFT code", "known_error": "In our tests on over 100 crystals, our DFT code's and VASP's mean charges of an element differed by 0.01 e in the median, and by about 0.3 e at most, in perchlorates, where our DFT code's match a calculation with all the electrons."}, "notes": ["Sites are numbered by element in the order of the structure's list, and are given only where an element's atoms differ by 0.05 e or more.", "A Bader charge is not an oxidation state: in a salt it's usually smaller, and in an alloy it also counts how the atoms share the space.", "Our own script averages the atoms' charges, and gives any maximum of the density on a bond between two like atoms of a non-metal or metalloid to those atoms.", "The values leave out spin–orbit coupling.", "The remaining notes are on the crystal's structure and ground state.", "A partly filled 5f shell has several states in r²SCAN, and a calculation can end in one that is up to 0.1 eV per atom above the lowest, with another gap and another ranking of the magnetic orders.", "The ground state's moments on neptunium are the spins alone, without the orbital moments that spin–orbit coupling brings. The real moments on neptunium, and their order, may be quite different, or they may vanish.", "r²SCAN puts the filled 5f levels of neptunium too high and the empty ones too low, so the real gap may be much wider than r²SCAN's.", "With spin–orbit coupling a gap in r²SCAN is usually too narrow, so it needn't be nearer the real one than the gap without.", "r²SCAN can choose the wrong magnetic order, or give one to a crystal that really has none."], "caution": "The crystal's structure or ground state is in some doubt; see the notes after the results.", "values": {"mean_charges_e": {"Na": 0.86, "Np": 2.03, "S": -1.15}, "charges_of_unlike_sites_e": {"S1": -1.2, "S2": -1.11}, "mean_basin_volumes_Å3": {"Na": 9.4, "Np": 18.2, "S": 33.7}}, "structure": {"cell": {"a": 6.975, "b": 8.046, "c": 6.875, "beta": 110.12}, "sites": [["Na", "2e", 0, 0.1112, 0.25], ["Na", "2e", 0, 0.6288, 0.25], ["Na", "2f", 0.5, 0.8805, 0.25], ["Np", "2f", 0.5, 0.3664, 0.25], ["S", "4g", 0.2622, 0.1471, 0.0248], ["S", "4g", 0.2831, 0.3931, 0.4986]], "relaxed_in": "r²SCAN", "starting_structure": "a calculated one from the Alexandria database"}, "ground_state": {"method": "r²SCAN", "program": "our DFT code", "energy_above_hull_meV_per_atom": 34, "magnetic_order": "antiferromagnetic"}, "notes_on_the_results": {"notes": ["The remaining notes are on the crystal's structure and ground state.", "The ground state's band edges weren't searched for again with spin–orbit coupling, so its gap with that may be too wide."]}, "run_times": {"this_property": ["Our DFT code, r²SCAN single point with Bader charges (32 atoms, 60 k-points, spin-polarised): 60 s on 16 vCPUs (Intel Xeon)."]}}